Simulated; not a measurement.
{"formula": "Pb3O2I2", "space_group": "Pnma", "property": "band gap under pressure", "method": {"name": "r²SCAN+rVV10, from cells of slightly less and more volume with the shape and atoms relaxed, at 0 K", "program": "dft", "known_error": "In our tests of r²SCAN on nine mostly stiff crystals without moments, the gap's dE/d ln V was on average 1.0 eV from the measured one and its dE/dP 7 meV per GPa, though a soft crystal's error per GPa can be many times that."}, "notes": ["The slopes leave out spin–orbit coupling, which can change them.", "The remaining notes are on the crystal's structure and ground state.", "The gap in r²SCAN+rVV10 is typically 20 to 30% too narrow, by our tests.", "With spin–orbit coupling a gap in r²SCAN+rVV10 is usually too narrow, so it needn't be nearer the real one than the gap without."], "caution": "Some of these results are doubtful; see the notes after them.", "structure": {"cell": {"a": 17.883, "b": 5.954, "c": 7.481}, "sites": [["Pb", "4c", 0.0279, 0.25, 0.1505], ["Pb", "4c", 0.108, 0.25, 0.7095], ["Pb", "4c", 0.3396, 0.25, 0.5253], ["O", "8d", 0.0742, 0.5001, 0.9171], ["I", "4c", 0.2406, 0.25, 0.169], ["I", "4c", 0.4353, 0.25, 0.9078]], "relaxed_in": "r²SCAN+rVV10", "starting_structure": "a measured one from the Crystallography Open Database"}, "values": {"gap_slope_with_pressure_meV_per_GPa": -83.9, "gap_slope_with_log_volume_eV": 1.87, "least_direct_gap_slope_with_log_volume_eV": 0.74, "hydrostatic_bulk_modulus_GPa": 22.3}, "ground_state": {"method": "r²SCAN+rVV10", "program": "dft", "energy_above_hull_meV_per_atom": 0, "band_gap_eV": 2.46, "band_gap_with_spin_orbit_eV": 2.1, "magnetic_order": "none"}, "notes_on_the_results": {"notes": ["With 2% less and more volume (steps of 0.02 in ln V), and the shape and atoms relaxed, the pressure changes by +0.47 and −0.42 GPa, which is a bulk modulus of 22.3 GPa. Each 1% of volume changes a by 0.34%, b by 0.07% and c by 0.59%.", "The r²SCAN+rVV10 gap changes by −37 meV when squeezed and by +38 meV when stretched, so dE/d ln V is 1.87 eV and dE/dP is −83.9 meV per GPa.", "The least direct gap changes by −13 meV when squeezed and by +16 meV when stretched, so its dE/d ln V is 0.74 eV and its dE/dP is −33.3 meV per GPa.", "A slope of under 1 eV in the volume is within the method's error, so even its sign is unsure.", "The remaining notes are on the crystal's structure and ground state.", "The ground state's band edges weren't searched for again with spin–orbit coupling, so its gap with that may be too wide."]}, "run_times": {"this_property": ["r²SCAN+rVV10 relaxation in a fixed cell, 8 runs (28 atoms, 60 k-points): from 16 s (1 step) to 68 s (5 steps) on 16 vCPUs, summing to 5.0 min.", "r²SCAN+rVV10 single point with band energies, 3 runs (28 atoms, 12 k-points, bands at 32 k-points): 20 to 38 s each on 16 vCPUs, summing to 89 s.", "Together these used 1.7 vCPU-hours."]}}